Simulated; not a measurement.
{"film": "amorphous In–Ga–Zn oxide (In:Ga:Zn = 2:1:2)", "defect": "an oxygen vacancy", "method": "Plane-wave PAW DFT in VASP 6.6.1, with the potentials In_d, Ga_d_GW, Zn, O and H, at 450 eV, in a periodic amorphous cell of about 72 metal atoms, made self-consistent at the one k-point (¼, ¼, ¼). Each run begins with a rough one in PBEsol, which in a charged cell gives a BRMIX warning, as it starts from neutral atoms. Every run is a single point at a structure that r²SCAN relaxed in our DFT code, in a cell that a learned potential had quenched. A defect's structure is a minimum from a search about one site. It needn't be the lowest there, nor its charge the stable one. The cell has one defect for about 100 O, and a uniform background cancels any charge. Its O are matched to the perfect film's by the least movement, which also names any vacant site, and a distance from the defect is from the nearest of that site and its H. r²SCAN and LAK are meta-GGAs, and HSE06 is a screened hybrid. A hyperfine coupling, as ESR or ENDOR sees it, is between the cell's one unpaired electron and a nucleus, with the atoms at rest, scalar relativity and no spin–orbit coupling. It has an isotropic (Fermi contact) part and a dipolar one, and its principal values include both. The core's polarisation is included for O, and left out for the metals. The nuclear g-factors are 5.586 for ¹H, −0.758 for ¹⁷O, 1.231 for ¹¹⁵In, 1.344 for ⁶⁹Ga and 0.350 for ⁶⁷Zn, from PySCF's table. An atom's spin is that within its own sphere, so the atoms' spins add up to less than one, and H's small sphere holds only about 37% of a neutral H atom's. The spread is the share of the atoms over which the spin lies, by the participation ratio of their spins' sizes. The pattern's standard deviation is that in field of all the ESR lines together, resolved splittings included, from the couplings of all the cell's In, Ga and H, taken as those isotopes, over all directions, at a g of 2 and in a much greater field. It isn't one line's width, and where one nucleus gives most of it, ESR may see separate lines. In, Ga and Zn count as bonded to O within 2.65, 2.35 and 2.5 Å, and to H within 2.45, 2.2 and 2.25, and H to O within 1.3.", "film's_making": "The film is modelled by 7 cubic, periodic and stoichiometric cells of 161 atoms, with no surface and no hydrogen of their own. A learned potential cooled each from a melt, at 10 K/ps from 1,900 to 700 K, at no pressure. 1 more of this film's cells was dropped for beginning to crystallise. r²SCAN relaxed the cells to zero pressure, though a cube keeps a shear stress of about 1 GPa, and aged them: it put a vacancy (neutral, and +2) or a proton at each O, or a hydride beside each metal atom, relaxed, undid that and relaxed again, and kept any form that was over 0.04 eV lower with no O–O or metal–metal bond. A wider search can still find lower ones. A sputtered or ALD film isn't made so, and its structure may differ.", "known_errors": "Such a form is almost never the stable one, and many sites have none. Of about 2,100, 99% lay over the mean of the two neighbouring charges in HSE06, and a neutral H atom by 1.7 to 3.2 eV. In eight small radicals in r²SCAN, each element's largest principal values were on average within 3% of those of PySCF with all electrons. In another, whose spin lies in a p orbital of O, r²SCAN's isotropic part there was 50% too large, and HSE06's 4%. At a Zn with spin in its d shell, the core's term that is left out can exceed the isotropic coupling. In six defects' cells in r²SCAN, four k-points moved the largest isotropic coupling by at most 3%, though in three the gap closed, so a larger cell, which wasn't tried, might not hold the electron so. LAK's and HSE06's values are at r²SCAN's structure, and would differ at their own. No second code has repeated a film.", "lab_check": "Against the largest principal values at ten nuclei, of interstitial Zn in ZnSe, H in CaF₂, muonium in MgO and the radicals ZnH, GaO and InO, HSE06's median miss was 5%, with eight within 30%, which passes our bars of 15% and three quarters. r²SCAN's was 5%, and LAK's 6%. But the only Ga and In among them, in GaO and InO, were 46 and 68% too small in HSE06, 30 and 44% in r²SCAN, and 10 and 12% in LAK. We found no measured coupling of a vacancy, or in a film.", "series": "Hyperfine couplings: oxygen vacancies in amorphous In–Ga–Zn oxide (In:Ga:Zn = 2:1:2)", "cell": {"name": "cell 3, site 116", "atoms_with_no_defect": "In28 Ga14 Zn28 O91", "side_Å": 12.62, "film's_density_g/cm³": 6.03}, "charge": "+1", "metals_about_the_vacant_site_in_the_perfect_film": "In3Ga", "electrons": "one more than O²⁻, OH⁻, H⁻ and H₂ need", "spin's_spread": {"r²SCAN": 0.04, "LAK": 0.037, "HSE06": 0.034}, "atom_with_the_most_spin_in_its_sphere": {"r²SCAN": "Ga 41", "LAK": "Ga 41", "HSE06": "Ga 41"}, "nuclei,_which_are_any_H_and_the_atoms_with_the_most_spin_or_contact_density": [{"nucleus": "⁶⁹Ga of atom 41", "neighbours": "O at 1.89, 1.90 and 1.91 Å; nearest metal Zn at 3.02 Å", "from_the_defect_Å": 1.78, "in_the_perfect_film": "O at 1.82, 1.86, 1.87 and 1.90 Å; nearest metal In at 2.96 Å", "moved_from_there_Å": 0.14, "spin_in_s,_p_and_d": {"r²SCAN": "0.118 0.112 0.002", "LAK": "0.124 0.112 0.001", "HSE06": "0.123 0.113 0.005"}, "isotropic_coupling_MHz": {"r²SCAN": 2283, "LAK": 2422, "HSE06": 2340}, "principal_values_MHz": {"r²SCAN": [2212, 2214, 2422], "LAK": [2346, 2348, 2573], "HSE06": [2267, 2269, 2483]}}, {"nucleus": "¹⁷O of atom 70", "neighbours_(and_how_many_O_each_metal_has)": "Ga at 1.90 Å (3 O), In at 2.19 Å (6 O), In at 2.20 Å (6 O), Zn at 2.42 Å (6 O)", "from_the_defect_Å": 3.03, "in_the_perfect_film": "Ga at 1.86 Å (4 O), In at 2.17 Å (6 O), In at 2.22 Å (6 O), Zn at 2.49 Å (6 O)", "moved_from_there_Å": 0.11, "spin_in_s,_p_and_d": {"r²SCAN": "0.004 0.048 0.000", "LAK": "0.004 0.053 0.000", "HSE06": "0.004 0.046 0.000"}, "isotropic_coupling_MHz": {"r²SCAN": -34.7, "LAK": -37.1, "HSE06": -34.5}, "principal_values_MHz": {"r²SCAN": [-24.9, -25.1, -54.3], "LAK": [-27.0, -27.3, -57.1], "HSE06": [-24.8, -25.1, -53.7]}}, {"nucleus": "¹⁷O of atom 101", "neighbours_(and_how_many_O_each_metal_has)": "In at 2.08 Å (5 O), In at 2.09 Å (5 O), In at 2.18 Å (6 O)", "from_the_defect_Å": 2.96, "in_the_perfect_film": "In at 2.05 Å (5 O), In at 2.08 Å (5 O), In at 2.15 Å (6 O)", "moved_from_there_Å": 0.15, "spin_in_s,_p_and_d": {"r²SCAN": "0.005 0.041 0.000", "LAK": "0.005 0.043 0.000", "HSE06": "0.005 0.039 0.000"}, "isotropic_coupling_MHz": {"r²SCAN": -41.8, "LAK": -43.2, "HSE06": -44.2}, "principal_values_MHz": {"r²SCAN": [-33.2, -33.7, -58.4], "LAK": [-35.0, -35.2, -59.5], "HSE06": [-35.5, -36.2, -60.8]}}, {"nucleus": "¹¹⁵In of atom 21", "neighbours": "O at 2.08, 2.09, 2.13, 2.27 and 2.33 Å; nearest metal Zn at 2.93 Å", "from_the_defect_Å": 2.43, "in_the_perfect_film": "O at 2.07, 2.08, 2.13, 2.17 and 2.51 Å; nearest metal Zn at 2.99 Å", "moved_from_there_Å": 0.26, "spin_in_s,_p_and_d": {"r²SCAN": "0.001 0.002 0.003", "LAK": "0.000 0.001 0.003", "HSE06": "0.002 0.003 0.003"}, "isotropic_coupling_MHz": {"r²SCAN": 33.3, "LAK": -3.5, "HSE06": 54.5}, "principal_values_MHz": {"r²SCAN": [26.5, 27.5, 45.7], "LAK": [-9.0, 9.2, -10.5], "HSE06": [46.5, 47.7, 69.2]}}, {"nucleus": "¹¹⁵In of atom 1", "neighbours": "O at 2.05, 2.13, 2.15, 2.17 and 2.23 Å; nearest metal Ga at 2.89 Å", "from_the_defect_Å": 2.36, "in_the_perfect_film": "O at 2.08, 2.16, 2.19, 2.20, 2.20 and 2.31 Å; nearest metal Ga at 2.90 Å", "moved_from_there_Å": 0.08, "spin_in_s,_p_and_d": {"r²SCAN": "0.002 0.001 0.002", "LAK": "0.001 -0.001 0.003", "HSE06": "0.003 0.001 0.002"}, "isotropic_coupling_MHz": {"r²SCAN": 59.4, "LAK": 24.1, "HSE06": 76.4}, "principal_values_MHz": {"r²SCAN": [54.8, 56.0, 67.3], "LAK": [19.5, 20.5, 32.2], "HSE06": [71.0, 72.0, 86.1]}}, {"nucleus": "¹¹⁵In of atom 8", "neighbours": "O at 2.06, 2.15, 2.19, 2.19, 2.33 and 2.60 Å; nearest metal Ga at 3.02 Å", "from_the_defect_Å": 4.52, "in_the_perfect_film": "O at 2.05, 2.15, 2.17, 2.17, 2.36 and 2.63 Å; nearest metal Ga at 2.96 Å", "moved_from_there_Å": 0.04, "spin_in_s,_p_and_d": {"r²SCAN": "0.003 0.000 0.000", "LAK": "0.003 0.000 0.000", "HSE06": "0.003 0.000 0.000"}, "isotropic_coupling_MHz": {"r²SCAN": 103, "LAK": 82, "HSE06": 95}, "principal_values_MHz": {"r²SCAN": [102, 103, 105], "LAK": [80, 81, 83], "HSE06": [94, 95, 97]}}, {"nucleus": "¹¹⁵In of atom 4", "neighbours": "O at 2.08, 2.09, 2.12, 2.24 and 2.29 Å; nearest metal Zn at 3.15 Å", "from_the_defect_Å": 4.44, "in_the_perfect_film": "O at 2.05, 2.09, 2.14, 2.24 and 2.33 Å; nearest metal Zn at 3.13 Å", "moved_from_there_Å": 0.08, "spin_in_s,_p_and_d": {"r²SCAN": "0.003 0.000 0.001", "LAK": "0.002 0.000 0.000", "HSE06": "0.003 0.000 0.000"}, "isotropic_coupling_MHz": {"r²SCAN": 81.9, "LAK": 61.0, "HSE06": 85.5}, "principal_values_MHz": {"r²SCAN": [80.9, 81.5, 83.3], "LAK": [60.0, 60.7, 62.3], "HSE06": [84.3, 84.9, 87.2]}}], "ESR_pattern's_standard_deviation_mT": {"whole": {"r²SCAN": 93.0, "LAK": 97.7, "HSE06": 95.3}, "without_the_nucleus_that_adds_most": {"r²SCAN": 17.7, "LAK": 12.6, "HSE06": 18.3}}, "run_times": ["r²SCAN single point with spin, and hyperfine couplings, in VASP (160 atoms): 2,617 s on 16 vCPUs (AMD EPYC).", "LAK single point with spin, and hyperfine couplings, in VASP (160 atoms): 2,291 s on 16 vCPUs (AMD EPYC).", "HSE06 single point with spin, and hyperfine couplings, in VASP (160 atoms): 4,022 s on 32 vCPUs (AMD EPYC)."]}